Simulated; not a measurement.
{"formula": "Tl2ZnPu3O12", "space_group": "C2/m", "property": "band gap", "method": {"name": "HSE06, without phonons or spin–orbit coupling", "program": "dft", "known_error": "We have no test on such magnets, and in our tests on four magnetic dioxides of actinides HSE06 missed the measured gap by 0.3 eV on average."}, "notes": ["Whether the gap is direct is judged in the zone of the magnetic cell, which is twice as large as the crystal's primitive cell and folds its bands.", "Spin–orbit coupling, which is left out, splits a partly filled f shell, and may change this gap markedly.", "The remaining notes are on the crystal's structure and ground state.", "A partly filled 5f shell has several states in r²SCAN, and a calculation can end in one that is up to 0.1 eV per atom above the lowest, with another gap and another ranking of the magnetic orders. An order of the 5f electrons can distort a crystal far more here than it really does: in our tests it strained a cubic one by 3.5%.", "r²SCAN puts the filled 5f levels of plutonium too high and the empty ones too low, so the real gap may be much wider than r²SCAN's, as it was by 1.5 to 2 eV in our tests of three dioxides.", "r²SCAN can choose the wrong magnetic order, or give one to a crystal that really has none."], "caution": "The crystal's structure or ground state is in some doubt; see the notes after the results.", "values": {"band_gap_eV": 2.54, "gap_type": "indirect", "least_direct_gap_eV": 2.58, "band_gap_with_spin_orbit_eV": null}, "structure": {"cell": {"a": 12.485, "b": 7.873, "c": 7.294, "beta": 120.6}, "sites": [["Tl", "4i", 0.3387, 0, 0.5037], ["Zn", "2a", 0, 0, 0], ["Pu", "2c", 0, 0, 0.5], ["Pu", "4e", 0.25, 0.25, 0], ["O", "4i", 0.0659, 0, 0.325], ["O", "4i", 0.3165, 0, 0.0693], ["O", "8j", 0.1285, 0.1861, 0.0602], ["O", "8j", 0.1324, 0.2011, 0.6825]], "relaxed_in": "r²SCAN", "starting_structure": "a calculated one from the Alexandria database"}, "ground_state": {"method": "r²SCAN", "program": "dft", "energy_above_hull_meV_per_atom": 124, "band_gap_eV": 0.95, "band_gap_with_spin_orbit_eV": 0.7, "magnetic_order": "antiferromagnetic", "kind_of_order_is_decided_in_this_method": false}, "notes_on_the_results": {"notes": ["HSE06 with spin–orbit coupling isn't set up here for magnets. The change that the coupling makes in r²SCAN would leave a gap of 2.29 eV, but what it does to this partly filled shell there needn't hold in HSE06.", "The remaining notes are on the crystal's structure and ground state.", "The crystal's relaxation began in space group R-3m with 18 atoms in the primitive cell, and didn't keep that symmetry.", "The ground state's moments on plutonium are the spins alone, without the orbital moments that spin–orbit coupling brings. The real moments on plutonium, and their order, may be quite different, or they may vanish.", "Against the structure on which the magnetic orders were first compared, the lowest one's relaxation strains the crystal by up to 1.1% and shifts atoms by up to 0.71 Å.", "The ground state's band edges weren't searched for again with spin–orbit coupling, so its gap with that may be too wide."]}, "run_times": {"this_property": ["HSE06 single point with band energies, 2 runs (36 atoms, 12 k-points, bands at 7 k-points, spin-polarised): 18 to 26 min each on 32 vCPUs (Intel Xeon).", "PBEsol+U single point, 2 runs (36 atoms, 4 k-points, spin-polarised): 41 to 47 s each on 4 vCPUs (Intel Xeon).", "PBEsol+U search for the lowest filling of the orbitals (36 atoms, 4 k-points, spin-polarised, light settings): 5.6 min on 4 vCPUs (Intel Xeon).", "Together these used 24 vCPU-hours."]}}